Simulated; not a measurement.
{"formula": "Ba3(BO3)As", "space_group": "P6_3/mmc", "property": "point defect", "of": {"defect": "Ba vacancy", "site": ["Ba", "4f", "1/3", "2/3", 0.6021]}, "method": {"name": "r²SCAN supercell at one k-point, searched from several starting structures in PBEsol, corrected for its size, and set against HSE06's band edges", "program": "VASP 6.6.1, with our DFT code for the band edges and the permittivity, and pydefect 0.10.1 for the correction", "known_error": "This sort of defect wasn't checked systematically, but donors' levels deeper than 0.1 eV were 0.4 eV from measured ones on average, and anion vacancies' 0.6 eV, and localised holes were up to 0.8 eV too deep; formation energies were 0.5 eV off for Schottky and Frenkel pairs, nearly all in halides, and a like calculation of neutral oxygen vacancies was 0.8 eV off."}, "notes": ["At a charge of 0 or above, the vacancy's holes can bond the anions around it in many ways. So further starting structures brought those anions together, or moved one towards the empty site. The most promising new structures, if any, were also relaxed in r²SCAN, and count where it finds them clearly lower. A still lower one isn't ruled out.", "The remaining notes are on the crystal's structure and ground state.", "The gap in r²SCAN is typically 20 to 30% too narrow, by our tests."], "caution": "Some of these results are doubtful; see the notes after them.", "structure": {"cell": {"a": 5.534, "c": 13.914}, "sites": [["Ba", "2b", 0, 0, 0.25], ["Ba", "4f", "1/3", "2/3", 0.6021], ["B", "2c", "1/3", "2/3", 0.25], ["As", "2a", 0, 0, 0], ["O", "6h", 0.4782, 0.9564, 0.25]], "relaxed_in": "r²SCAN", "starting_structure": "a measured one from the Crystallography Open Database"}, "values": {"host_band_gap_eV": 2.29, "stable_charges": [0, -1, -2], "further_charges_may_be_stable": true, "transition_levels": [{"charges": "0/-1", "above_valence_band_eV": null, "below_conduction_band_eV": null}, {"charges": "-1/-2", "above_valence_band_eV": 0.62, "below_conduction_band_eV": 1.68, "kind": "hole localised at the defect"}], "formation_energy_with_fermi_level_at_valence_band_top_eV": {"0": null, "-1": 2.26, "-2": 2.87}, "formation_energy_with_fermi_level_in_mid_gap_eV": 0.58, "growth_for_these_energies": {"favours_the_defect": "most", "chemical_potentials_from_elements_at_0_K_eV": {"Ba": -2.11}, "in_equilibrium_with": ["solid Ba₃(BO₃)₂ from our own calculations", "solid Ba₃As₄ (structure by analogy)"]}, "opposite_growth": {"chemical_potentials_from_elements_at_0_K_eV": {"Ba": -0.15}, "in_equilibrium_with": ["solid BaB₆ from the Materials Project", "solid BaO from the Materials Project", "solid Ba₄As₂O from the Materials Project"], "adds_to_formation_energy_eV": 1.96}, "unpaired_electrons": {"-1": 1, "-2": 0}, "capture_of_a_carrier": {"charge_before": -1, "captures": "electron", "zero_phonon_line_eV": 1.68, "relaxation_energy_eV": 0.31, "mean_phonon_energy_meV": 33, "huang_rhys_factor": 9.4, "classical_barrier_to_nonradiative_capture_eV": 1.49, "emission_peak_if_radiative_eV": 1.37, "emission_width_at_300_K_eV": 0.32}}, "ground_state": {"method": "r²SCAN", "program": "our DFT code", "energy_above_hull_meV_per_atom": 0, "magnetic_order": "none"}, "notes_on_the_results": {"notes": ["Charges from +4 to −2 were calculated, in a supercell of 48 atoms whose images lie 9.6 Å apart. There, at one mean-value k-point, away from Γ, VASP relaxed 27 defect structures with PBEsol, and then, with r²SCAN, the best at each charge that the defect held. A relaxation stops, often at its first step in the second functional, once it is predicted to gain under 4 meV more in the first or 8 meV in the second, and that gain is counted. One that runs out of steps may have up to 50 meV left. The size correction (after Kumagai and Oba) uses a static permittivity of 13.6 to 15.2 by axis. Of two sites it is on the one that is lowest at a charge of −2, by 0.43 eV in PBEsol. Its other charges were started only there, and on another site its levels may differ.", "Aligned by the mean electrostatic potential, HSE06's valence-band top lies 0.30 eV below r²SCAN's, and its conduction-band bottom 0.20 eV above r²SCAN's, whose gap is 1.80 eV with the supercell's settings. Unless it is said below, a deep level stays put while those edges move, so its depth changes by that edge's shift.", "The level (0/−1) isn't given: a further hole may well be held like the one before it, but this method can't show how deeply. At the level (−1/−2) the hole is localised on a single As (one with 7 Ba neighbours). Its energy is taken from the orbital that it empties, in the distorted cell with that orbital filled, since r²SCAN would spread it out, and moves with the valence-band top from r²SCAN to HSE06. It isn't known whether the defect can turn positive.", "At a charge of −2, its 3 nearest O (at first 2.74 Å away) move about 0.35 Å outwards. At a charge of −1 the defect has the localised hole. 45% of its orbital is on one As, with 30% in all on two more As and 8% on one Ba, up to 5.4 Å away. The first As's 7 bonds to Ba, of 3.36 to 3.44 Å, lengthen by between 0.00 and 0.10 Å.", "At a charge of −1 the defect can capture an electron from the conduction-band bottom, which frees 1.68 eV. The atoms then move, by 2.7 amu^½ Å in mass-weighted distance, and give 0.31 eV to phonons, so the emission peaks at 1.37 eV. Of that relaxation, 0.16 eV is the correction for the cell's size, mostly for the ions' polarisation beyond it. The motion and its forces are only those within the cell. By the forces that set off that motion, the phonons' mean energy is 33 meV, and so the Huang–Rhys factor is 9.4. That makes the band 0.24 eV wide at half its height in the cold, and 0.32 eV at 300 K. The two states' parabolas cross 1.5 eV up, which is the classical barrier to capture without light. Any error in HSE06's gap passes into these energies. Stiff modes rule the phonons' mean energy, so the Huang–Rhys factor is a lower bound. In our tests in GaN, this method's emission peaks were 0.15 to 0.9 eV too low.", "These further numbers aren't settled. A state at a charge of 0 isn't counted, since this method can't put a further, loosely held hole on the same footing as the trapped first one. If it is counted, then by r²SCAN's own states, at +4, +3, +2, +1, 0, −1 and −2, without the trapped one, (0/−1) lies 0.83 eV inside the valence band. A carrier in a wide orbital is counted from its band edge there, and moves with it from r²SCAN to HSE06. The energy of so spread a hole depends on the cell. At its one k-point, the perfect crystal's highest filled level lies 0.31 eV below the valence-band top.", "These numbers aren't settled, and are only for information. With the Fermi level at the valence-band top, the formation energy came out at 2.21 eV or less at a charge of 0. A bound isn't a run's energy, but that of the next charge with a weakly bound carrier added.", "O₂ is taken as no richer than at 1000 K and 1 bar, and all else is at 0 K. With the Fermi level less than 0.86 eV below the conduction-band bottom its energy is below zero, so it would form until it had pushed the Fermi level back."]}, "run_times": {"this_property": ["Our DFT code, r²SCAN single point (16 atoms, 32 k-points): 8 s on 4 vCPUs (AMD EPYC).", "Our DFT code, HSE06 single point with band energies (16 atoms, 32 k-points, bands at 1 k-point): 52 s on 16 vCPUs (AMD EPYC).", "Our DFT code, r²SCAN single point with band energies (16 atoms, 81 k-points, bands at 4 k-points): 14 s on 4 vCPUs (AMD EPYC).", "Our DFT code, r²SCAN DFPT Γ-point phonons, permittivity and Born charges with their ground state (16 atoms, 50 k-points, further k-points of its own for the field's response): 59 s on 16 vCPUs (AMD EPYC).", "pydefect, finite-size charge corrections, 39 runs: 2 to 4 s each on 4 vCPUs, summing to 90 s.", "Its runs, timed or not, include those on the perfect crystal, and any on an element, but not those behind its hull of competing phases."]}}